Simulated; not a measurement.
{"series": "Crystals of Gd with 1 ligand bound by 2 N, 3 ligands bound by 2 O", "what_changes": "the ligands, or the crystal's form", "about": "These values are gathered from the members' own records, and the series may have further members that aren't given here. A pair of members is compared in the methods that have both. The methods disagree on it if two put it in opposite orders, each by more than any stated margin, and it's otherwise too close to tell if one is within that margin. Signs are counted likewise. A percentage is null where the mean size is within the margin. Agreement between methods doesn't show that they're right.", "quantities": [{"quantity": "the static energy of sublimation, in kJ/mol", "methods_and_checks": ["Plane-wave PAW DFT in VASP 6.6.1, at 520 eV, without spin–orbit coupling. rev-vdW-DF2 relaxed the crystal, with its cell and in its starting symmetry unless a mode at Γ proved clearly unstable, and the free molecule. r²SCAN-D4, r²SCAN+rVV10 and, in all but the dearest crystals, PBE0-D4 are single points on those structures. The compound is taken to stay this crystal and to evaporate whole: melting, other crystal forms, the loss of a ligand and decomposition weren't calculated, so a value doesn't show that it can be sublimed. In a check against measurements, rev-vdW-DF2 met our marks for enthalpies and temperatures, but missed our mark for changes between like compounds. They're mostly halides, carbonyls, cyclopentadienyls and β-diketonates, with no amide or alkoxide. Some vibrations, single points and gases' shapes were redone after its first scores. On 69 measured crystals the enthalpy's mean error was 13% in rev-vdW-DF2, 13% in r²SCAN-D4, 19% in r²SCAN+rVV10 and 11% in PBE0-D4, with biases of +8%, +3%, +17% and +3%. Part of that is the measurements', as two of one compound differ by 13% on average, in the 39 that have several. In rev-vdW-DF2 the change between 92 like pairs was off by 14 kJ/mol (81% of its mean size), with the right sign in 40 of the 53 changes of 10 kJ/mol or more. On 29, the kelvins at which a measured pressure is reached were off by 8%, 12%, 8% and 12%, in that order of methods, and the pressures by a mean 1.0, 1.6, 1.0 and 1.7 powers of ten. For the 16 metal-organics, hypothetical packings included, log10 of the calculated pressure over the measured one averaged +1.2, +1.9, +0.1 and +2.4, and 9 M(acac)3's entropies of sublimation were 12 to 20% too high, which r²SCAN+rVV10's high enthalpies offset. Hypothetical packings were off by 24% in 25 enthalpies and 15% in 6 temperatures, in rev-vdW-DF2. The worst temperature, ZrBr4's, was off by -44%."], "members": [{"member": "Gd(bipy)(C6H9O2)3 (bipy is c1ccnc(c1)-c1ccccn1; C6H9O2 is CCC(=O)C=C(C)[O-]) in P2_1/c, hypothetical, packed as its analogue in COD 7029660", "rev-vdW-DF2": 215.1, "r²SCAN-D4": 201.8, "r²SCAN+rVV10": 226.6, "PBE0-D4": 195.7}, {"member": "Gd(C9H15O2)3(phen) (C9H15O2 is CC(C)C(=O)C=C([O-])C(C)C; phen is c1cnc2c(c1)ccc1cccnc12) in P2_1/c, hypothetical, packed as its analogue in COD 7229401", "rev-vdW-DF2": 199.1, "r²SCAN-D4": 179.0, "r²SCAN+rVV10": 207.2}, {"member": "Gd(thd)3(bipy) (thd is CC(C)(C)C(=O)C=C([O-])C(C)(C)C; bipy is c1ccnc(c1)-c1ccccn1) in P-1, hypothetical, packed as its analogue in COD 1519646", "note": "Free Gd(thd)3(bipy) has 1 mode under 15 cm⁻¹ in size. Unless it's only a group's turning, such a mode swings too far in the harmonic model, and each may overstate the pressure two to four times.", "rev-vdW-DF2": 208.6, "r²SCAN-D4": 183.9, "r²SCAN+rVV10": 217.3, "PBE0-D4": 176.7}, {"member": "Gd(ptac)3(bipy) (ptac is CC(C)(C)C(=O)C=C([O-])C(F)(F)F; bipy is c1ccnc(c1)-c1ccccn1) in P-1, hypothetical, packed as its analogue in COD 7045184", "rev-vdW-DF2": 210.4, "r²SCAN-D4": 194.6, "r²SCAN+rVV10": 228.6, "PBE0-D4": 184.0}, {"member": "Gd(bipy)(hfac)3 (bipy is c1ccnc(c1)-c1ccccn1; hfac is FC(F)(F)C(=O)C=C([O-])C(F)(F)F) in P-1, hypothetical, packed as its analogue in COD 4335318", "rev-vdW-DF2": 166.8, "r²SCAN-D4": 163.0, "r²SCAN+rVV10": 198.1, "PBE0-D4": 145.7}, {"member": "Gd(C10H10F7O2)3(bipy) (C10H10F7O2 is CC(C)(C)C(=O)C=C([O-])C(F)(F)C(F)(F)C(F)(F)F; bipy is c1ccnc(c1)-c1ccccn1) in P2_1/c, hypothetical, packed as its analogue in COD 7224101", "rev-vdW-DF2": 193.4, "r²SCAN-D4": 177.7, "r²SCAN+rVV10": 219.4, "PBE0-D4": 160.2}], "agreement": {"margin": 2.0, "all methods": {"on_each_member's_sign": {"agree": 6, "disagree": 0}, "on_each_pair's_order": {"agree": 11, "disagree": 2, "too_close_to_tell": 2}}, "r²SCAN-D4 against rev-vdW-DF2": {"on_each_member's_sign": {"agree": 6, "disagree": 0}, "on_each_pair's_order": {"agree": 13, "disagree": 0, "too_close_to_tell": 2}, "mean_difference": -15.6, "mean_absolute_difference_as_percent_of_the_mean_size": 7.8, "mean_absolute_difference_in_changes_between_members_as_percent_of_their_mean_size": 41.4}, "r²SCAN+rVV10 against rev-vdW-DF2": {"on_each_member's_sign": {"agree": 6, "disagree": 0}, "on_each_pair's_order": {"agree": 11, "disagree": 2, "too_close_to_tell": 2}, "mean_difference": 17.3, "mean_absolute_difference_as_percent_of_the_mean_size": 8.7, "mean_absolute_difference_in_changes_between_members_as_percent_of_their_mean_size": 57.8}, "PBE0-D4 against rev-vdW-DF2": {"on_each_member's_sign": {"agree": 5, "disagree": 0}, "on_each_pair's_order": {"agree": 9, "disagree": 0, "too_close_to_tell": 1}, "mean_difference": -26.4, "mean_absolute_difference_as_percent_of_the_mean_size": 13.3, "mean_absolute_difference_in_changes_between_members_as_percent_of_their_mean_size": 33.8}}}]}